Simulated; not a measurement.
{"formula": "YAuSnS3", "space_group": "Cmcm", "property": "effective masses", "method": {"name": "r²SCAN without spin–orbit coupling or phonons, as the bare bands' conductivity masses, averaged over each edge's carriers at 300 K", "program": "The DFT code and BoltzTraP2 26.3.1", "known_error": "In our tests against HSE06 with spin–orbit coupling, r²SCAN's mean masses were 8% off for the electrons of 12 semiconductors and 13% off for the holes of nine, which were mostly too light."}, "notes": ["A carrier's mass is the harmonic mean over directions.", "The distance to the next band is the least at one k-point, among the states within 0.1 eV of the edge.", "Spin–orbit coupling on its heavy atoms can change the masses markedly.", "Coordinates of k are in the reciprocal axes of the conventional cell."], "structure": {"cell": {"a": 4.049, "b": 14.152, "c": 10.207}, "sites": [["Y", "4a", 0, 0, 0], ["Au", "4c", 0, 0.3472, 0.25], ["Sn", "4c", 0, 0.6923, 0.25], ["S", "4c", 0, 0.066, 0.25], ["S", "8f", 0, 0.369, 0.0235]], "relaxed_in": "r²SCAN", "starting_structure": "a calculated one from the Open Quantum Materials Database"}, "values": {"electron_mass_mₑ": 0.45, "electron_masses_by_direction_mₑ": {"along a": 0.41, "along c": 0.45, "along b": 0.49}, "electron_density_of_states_mass_mₑ": 1.9, "effective_density_of_conduction_states_at_300_K_per_cm3": 6.4e+19, "conduction_bottom_at": "near k = (0, 0.69, 0)", "distance_to_the_next_conduction_band_eV": 0.0, "hole_mass_mₑ": 0.4, "hole_masses_by_direction_mₑ": {"along b": 0.24, "along a": 0.35, "along c": 1.9}, "hole_density_of_states_mass_mₑ": 0.55, "effective_density_of_valence_states_at_300_K_per_cm3": 1e+19, "valence_top_at": "Γ", "distance_to_the_next_valence_band_eV": 0.46}, "ground_state": {"method": "r²SCAN", "program": "dft", "energy_above_hull_meV_per_atom": 46, "magnetic_order": "none"}, "notes_on_the_results": {"notes": ["The conduction band comes within 0.02 eV of its bottom at a point near k = (0, 0.83, 0) too.", "The remaining notes are on the crystal's structure and ground state.", "At its size, the gap in r²SCAN is typically 20 to 40% too narrow, by our tests, and can be under half the real one."]}, "run_times": {"this_property": ["r²SCAN single point with band energies, 2 runs (12 atoms, 48 k-points): 9 s (bands at 1 k-point) and 19 s (bands at 42 k-points) on 4 vCPUs (AMD EPYC).", "r²SCAN single point with band energies, 5 runs (12 atoms, 48 k-points): from 13 s (bands at 259 k-points) to 17 s (bands at 260 k-points) on 16 vCPUs (AMD EPYC), summing to 77 s.", "BoltzTraP2, band interpolation and Boltzmann transport (12 atoms, 4 bands, 737 irreducible k-points): 12 s on 4 vCPUs (AMD EPYC).", "Together these used 23 vCPU-minutes."]}}